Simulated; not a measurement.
{"formula": "Ba4Ti11O26", "space_group": "P1", "property": "effective masses", "method": {"name": "r²SCAN without spin–orbit coupling or phonons, as the bare bands' conductivity masses, averaged over each edge's carriers at 300 K", "program": "The DFT code and BoltzTraP2 26.3.1"}, "notes": ["A carrier's mass is the harmonic mean over directions.", "The distance to the next band is the least at one k-point, among the states within 0.1 eV of the edge.", "Values are capped at 50 mₑ. A heavier mass is only rough, and the interpolation's noise can make it far too light.", "The calculated cell is nearly 2 copies of a smaller one. That folds the bands, so the next band can be the same one, brought from another wavevector.", "The remaining notes are on the crystal's structure and ground state.", "In a wide-gap oxide of Ti, V, Nb, Ta, Mo or W, the gap in r²SCAN is typically 0 to 15% below the measured edge of absorption, by our tests."], "caution": "Some of these results are doubtful; see the notes after them.", "values": {"electron_mass_mₑ": 3.4, "electron_masses_by_direction_mₑ": {"along a": 1.2, "at 9° from the normal to the ac plane": 19, "normal to the ab plane": "over 50"}, "electron_density_of_states_mass_mₑ": 5.9, "effective_density_of_conduction_states_at_300_K_per_cm3": 3.6e+20, "distance_to_the_next_conduction_band_eV": 0.09, "hole_mass_mₑ": 9.5, "hole_masses_by_direction_mₑ": {"at 3° from a": 3.9, "at 3° from the normal to the ac plane": 25, "at 8° from the normal to the ab plane": "over 50"}, "hole_density_of_states_mass_mₑ": 9.3, "effective_density_of_valence_states_at_300_K_per_cm3": 7.2e+20, "distance_to_the_next_valence_band_eV": 0.04}, "structure": {"cell": {"a": 7.789, "b": 7.837, "c": 9.935, "alpha": 76.2, "beta": 66.98, "gamma": 75.75}, "sites": [["Ba", "1a", 0, 0, 0], ["Ba", "1a", 0.209, 0.2, 0.4702], ["Ba", "1a", 0.4931, 0.9852, 0.9962], ["Ba", "1a", 0.7141, 0.2058, 0.4574], ["Ti", "1a", 0.1048, 0.3516, 0.1377], ["Ti", "1a", 0.1154, 0.8699, 0.3196], ["Ti", "1a", 0.236, 0.4556, 0.8053], ["Ti", "1a", 0.3656, 0.5852, 0.4659], ["Ti", "1a", 0.4566, 0.7777, 0.6848], ["Ti", "1a", 0.5772, 0.3563, 0.1315], ["Ti", "1a", 0.6135, 0.8746, 0.3278], ["Ti", "1a", 0.7197, 0.4558, 0.8031], ["Ti", "1a", 0.8381, 0.6148, 0.0128], ["Ti", "1a", 0.8631, 0.5858, 0.4669], ["Ti", "1a", 0.9629, 0.7726, 0.6771], ["O", "1a", 0.0705, 0.118, 0.2489], ["O", "1a", 0.0956, 0.5737, 0.9952], ["O", "1a", 0.0962, 0.6366, 0.4788], ["O", "1a", 0.2167, 0.2549, 0.9437], ["O", "1a", 0.2154, 0.8061, 0.1505], ["O", "1a", 0.2335, 0.7109, 0.6659], ["O", "1a", 0.3345, 0.379, 0.6189], ["O", "1a", 0.3398, 0.3243, 0.1497], ["O", "1a", 0.3536, 0.9089, 0.8194], ["O", "1a", 0.3615, 0.8374, 0.3512], ["O", "1a", 0.4626, 0.4457, 0.3235], ["O", "1a", 0.4698, 0.5142, 0.791], ["O", "1a", 0.4959, 0.9585, 0.5196], ["O", "1a", 0.6033, 0.6197, 0.4702], ["O", "1a", 0.6213, 0.1037, 0.2331], ["O", "1a", 0.6118, 0.5734, 0.9952], ["O", "1a", 0.7019, 0.2539, 0.9406], ["O", "1a", 0.7284, 0.7682, 0.1495], ["O", "1a", 0.7326, 0.7105, 0.6682], ["O", "1a", 0.8315, 0.3802, 0.1324], ["O", "1a", 0.8446, 0.3773, 0.6195], ["O", "1a", 0.8567, 0.8306, 0.3556], ["O", "1a", 0.8571, 0.8419, 0.8579], ["O", "1a", 0.9627, 0.5092, 0.8092], ["O", "1a", 0.9794, 0.4521, 0.3226], ["O", "1a", 0.9763, 0.9721, 0.5468]], "relaxed_in": "r²SCAN", "starting_structure": "a calculated one from the Materials Project"}, "ground_state": {"method": "r²SCAN", "program": "dft", "energy_above_hull_meV_per_atom": 23, "magnetic_order": "none"}, "notes_on_the_results": {"notes": ["Electrons: 1.19 mₑ along a, 18.9 at 9° from the normal to the ac plane and 490 normal to the ab plane, with a harmonic mean of 3.35. Their density-of-states mass, with all bands and valleys, is 5.88 mₑ. At the edge's own wavevector, the next band lies 0.25 eV higher. Among the states within 0.1 eV of the edge, that vertical distance falls to about 0.09 eV.", "Holes: 3.87 mₑ at 3° from a, 24.9 at 3° from the normal to the ac plane and 56 at 8° from the normal to the ab plane, with a harmonic mean of 9.48. Their density-of-states mass, with all bands and valleys, is 9.35 mₑ. At the edge's own wavevector, the next band lies 0.19 eV lower. Among the states within 0.1 eV of the edge, that vertical distance falls to about 0.04 eV.", "The remaining notes are on the crystal's structure and ground state.", "Learned potentials relaxed some other structures of this formula and put them higher, and DFT didn't calculate them, so one may still be lower."], "on_the_method": {"known_error": "We have no test on bands as narrow as its electrons' and holes', whose masses depend strongly on the functional, and whose real carriers often hop as small polarons."}}, "run_times": {"this_property": ["r²SCAN single point with band energies, 4 runs (41 atoms, 18 k-points): from 47 s (bands at 61 k-points) to 2.7 min (bands at 320 k-points) on 16 vCPUs (AMD EPYC), summing to 8.6 min.", "BoltzTraP2, band interpolation and Boltzmann transport (41 atoms, 13 bands, 314 irreducible k-points): 5 s on 4 vCPUs (AMD EPYC).", "Together these used 2.3 vCPU-hours."]}}